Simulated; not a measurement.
{"formula": "Li3CmSb2", "space_group": "P-3m1", "property": "relaxed structure and formation energy", "method": {"name": "r²SCAN", "program": "dft", "known_error": "On compounds of Pa to Cm in our tests, with or without rVV10, it missed over 50 measured formation enthalpies by 0.07 to 0.08 eV per atom and 147 volumes by 2.2% on average."}, "notes": ["DFT took every step of the relaxation. No distortion of lower symmetry was looked for, except any that an order of spins or orbitals brings, so the crystal may be unstable against one.", "The values with spin–orbit coupling rest on a further run, with no atom moved and the spins started along c. All the others leave it out. With Pa to Cm we haven't tested the coupling's effect on the formation energy against measurement, and it can differ much between functionals and between programs.", "The hull is built from a list of measured and predicted phases of these elements, in the same method. Most of those were relaxed by a learned potential and then loosely by DFT, which in a few left the potential's cell as it was.", "In our tests the cohesive energies of Th to Cm missed by up to 1 eV per atom.", "The density takes Cm's mass number as 247.", "The states at the Fermi level are averaged over about 0.1 eV.", "A label such as Li1 counts that element's sites, in the structure's order.", "Our list of phases has no other structure of this formula, so none was compared.", "Nearly all the compounds of Cm from which the hull is built are copies of like elements' compounds, so a missing competing phase is likelier than usual.", "Curium has no stable isotope, so this crystal is radioactive.", "r²SCAN can choose the wrong magnetic order in a metal."], "caution": "Some of these results are doubtful; see the notes after them.", "values": {"formation_energy_eV_per_atom": -0.927, "energy_above_hull_meV_per_atom": 0, "cohesive_energy_eV_per_atom": 3.19, "band_gap_eV": 0.0, "states_at_fermi_level_per_eV_per_atom": 0.03, "unenhanced_sommerfeld_coefficient_mJ_per_K2_per_mol_of_atoms": 0.07, "density_g_per_cm3": 6.45, "volume_Å3_per_atom": 21.95, "magnetic_order": "ferromagnetic", "kind_of_order_is_decided_in_this_method": false, "net_moment_μB_per_formula_unit": 7.0, "formation_energy_with_spin_orbit_eV_per_atom": -0.92, "band_gap_with_spin_orbit_eV": 0.0, "states_at_fermi_level_with_spin_orbit_per_eV_per_atom": 0.04, "dimensions_of_bonding": 3, "is_polar": false, "nearest_neighbours_Å": {"Li–Sb": 2.74, "Li–Li": 2.84, "Cm–Sb": 3.21}, "neighbours": {"Li1": "6 Li at 2.84 Å, 6 Sb at 3.20 Å and 2 Cm at 3.64 Å", "Li2": "4 Sb (3 at 2.74 and 1 at 2.87 Å), 3 Li at 2.84 Å and 3 Cm at 3.69 Å [3 more Li at 3.39 Å]", "Cm": "6 Sb at 3.21 Å and 8 Li (2 at 3.64 and 6 at 3.69 Å)", "Sb": "7 Li (3 at 2.74, 1 at 2.87 and 3 at 3.20 Å) and 3 Cm at 3.21 Å"}, "lowest_mixture_of_other_formulas": [{"formula": "Li3Sb", "space_group": "P6_3/mmc", "share_of_atoms": 0.667, "formation_energy_eV_per_atom": -0.742, "structure_is_from": "the Materials Project"}, {"formula": "CmSb", "space_group": "Fm-3m", "share_of_atoms": 0.333, "formation_energy_eV_per_atom": -1.23, "structure_is_by_analogy": true}], "energy_above_that_mixture_meV_per_atom": -22}, "structure": {"cell": {"a": 4.569, "c": 7.283}, "sites": [["Li", "1a", 0, 0, 0], ["Li", "2d", "1/3", "2/3", 0.1457], ["Cm", "1b", 0, 0, 0.5], ["Sb", "2d", "1/3", "2/3", 0.7518]], "relaxed_in": "r²SCAN", "before_relaxation": {"source": "a guess, made by putting other elements into another crystal's structure, with its cell estimated from like compounds, by learned potentials and a fit to DFT's volumes", "space_group": "P-3m1", "cell": {"a": 4.566, "c": 7.256}, "sites": [["Li", "1a", 0, 0, 0], ["Li", "2d", "1/3", "2/3", 0.1479], ["Cm", "1b", 0, 0, 0.5], ["Sb", "2d", "1/3", "2/3", 0.7527]]}}, "notes_on_the_results": {"notes": ["The formation energy is relative to bcc Li, antiferromagnetic distorted double hcp Cm and rhombohedral Sb.", "The relaxed crystal is itself among the listed phases, one built by analogy with a form of Li₃SmSb₂.", "The magnetic order is undecided, since the lowest states are too close to rank with confidence.", "The gap depends on the order: in r²SCAN and on the same k-points, another state, with opposed spins and no net moment, has a gap of 0.24 eV.", "It has no gap, as the valence and conduction bands overlap, by at least 0.39 eV.", "With spin–orbit coupling it has no gap, as the valence and conduction bands, of both spins together, overlap by at least 0.52 eV. Without it there is none, as they overlap by at least 0.39 eV. The two overlaps come from different k-points, so a change in them needn't all be the coupling's."]}, "run_times": {"relaxation_and_ground_state": ["r²SCAN single point, 5 runs (6 atoms, spin-polarised): from 7 s (100 k-points) to 47 s (847 k-points) on 4 vCPUs, summing to 2.1 min.", "r²SCAN single point, 4 runs (12 atoms, spin-polarised): from 12 s (225 k-points, light settings) to 27 s (450 k-points) on 16 vCPUs (Intel Xeon), summing to 87 s.", "r²SCAN relaxation (6 atoms, 320 k-points, spin-polarised, 5 steps): 24 s on 16 vCPUs (Intel Xeon).", "r²SCAN single point with band energies, 2 runs (6 atoms, 900 k-points, spin-polarised): 24 s (bands at 202 k-points) and 46 s (bands at 666 k-points) on 16 vCPUs (Intel Xeon).", "r²SCAN single point with band energies, 2 runs (6 atoms, 900 k-points, spin-polarised): 62 s (bands at 11 k-points) and 69 s (bands at 12 k-points) on 4 vCPUs (Intel Xeon).", "r²SCAN single point with density of states (6 atoms, 196 k-points, 1,568-point k-mesh for the density of states, spin-polarised): 15 s on 16 vCPUs (Intel Xeon).", "r²SCAN+SOC single point with density of states (6 atoms, 196 k-points, 1,568-point k-mesh for the density of states): 45 s on 16 vCPUs (Intel Xeon).", "r²SCAN+SOC single point with band energies (6 atoms, 196 k-points, bands at 17 k-points): 35 s on 16 vCPUs (Intel Xeon).", "Together these used 91 vCPU-minutes."]}}